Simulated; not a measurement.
{"property": "formation energy and charge levels of a defect in a 2D semiconductor or insulator", "host": "monolayer PtSe₂ (1T)", "formula": "PtSe2", "defect": "Cr on a site of Pt", "symbol": "Cr_Pt", "series": ["Atoms on a site of Pt, in monolayer PtSe₂, with what is put in changing", "Monolayers with Cr on the site of a cation, with the host changing"], "method": "Plane-wave PAW DFT in our DFT code, on a free-standing monolayer that repeats only in its plane, with no symmetry and no vibrations. r²SCAN+rVV10 made 68 rough relaxations in a cell of 36 sites at one k-point, from different sites, remade bonds, random moves and net spins, and from the lowest neutral shapes among 120 relaxations in the learned potential PET-MAD and in another. r²SCAN+rVV10 relaxed the lowest few at each charge in the main cell of 75 sites at Γ, and HSE06, which has no dispersion here, relaxed the lowest few of those, and each charge's shape at the next. r²SCAN+rVV10 also tried HSE06's lowest. rev-vdW-DF2 relaxed only r²SCAN+rVV10's lowest, or failing that HSE06's. Each of these three functionals has its own lattice, which is held. Forces were brought under 0.025 eV/Å. The charges from −2 to +2 were tried. The screened hybrid is a single point on HSE06's structure. It is r²SCAN with a share of exact exchange that follows the sheet's calculated screening, from 6% at short range to 100% at long range. Spin–orbit coupling is only in the values that name it, which are single points with any moment along the normal. Each listed charge's lowest state in the main cell was tested by our DFT code's search for lower electronic states. A charged cell is corrected to a lone defect by our own form of the dielectric-slab correction (after Komsa and others, Phys. Rev. X 4, 031044), with r²SCAN+rVV10's static polarisabilities and the far atoms' potentials. The large cell has 192 sites.", "lab_check_and_known_error": "This kind missed its lab check for levels, sites and ionisation energies, and passed it for the type of doping. The levels were measured by tunnelling in Mo and W dichalcogenides on substrates, while these sheets are free, and are themselves uncertain by 0.1 to 0.35 eV. With spin–orbit shifts added, HSE06's one-electron levels missed 21 measured depths by 0.30 eV on average (14% of the gap, against a mark of 10%), mostly by being shallower, and ordered 87% of clearly different pairs rightly. Its charge transition levels missed 12 by 0.29 eV (15%), the screened hybrid's by 0.27 (14%), and both ordered only 55% rightly. HSE06 had the measured type of doping in 24 of 26 cases, and the site, shape or spin in 10 of 14, some of them measured on thicker crystals, and two hosts' ionisation energies missed by 3% on average. Before doubtful measurements were set aside those were 25 of 29, 10 of 15 and, for three hosts, 6%. No formation energy was checked against a measurement. In r²SCAN+rVV10, and mostly in Mo and W dichalcogenides, a cell about twice as large moved formation energies and levels by 0.02 eV on average (under 1% of the mean energy or gap), though a shallow carrier's can move by 0.2. In that functional VASP repeated 49 formation energies to 0.02 eV on average (0.7% of their mean size), and 99 levels to under 0.01 eV (0.3% of the gap). In 59 cases from across this kind, a search with three times the starts found an HSE06 state that was over 0.1 eV lower (4% of a typical gap) at 10 of 195 charges, by up to 0.85 eV, though at none in a Mo or W dichalcogenide.", "definitions": "A defect counts as named while its guests stay near their sites and no other atom leaves its own by most of a bond. Other defects of the same atoms, such as swaps, weren't searched in full. Charge transition levels are thermodynamic, between the lowest shapes and spins found at each charge, and include the weakly screened energy of charging a sheet in vacuum. Of the band gaps, only the screened hybrid's and G₀W₀'s have that energy too, so a level just beyond another method's edge (a negative depth) can be inside a free sheet's gap. The screened hybrid's depths can be a few tenths of an eV too large, as its gap is mostly wider than G₀W₀'s and lacks spin–orbit coupling. A substrate or a dielectric would narrow the gap, and make donors and acceptors shallower. A carrier spreads over the cell if its mean weight on the outer half of the atoms is over 60% of that on all. A charge that is only such a carrier isn't counted, and a method that doesn't hold a charge has no value for its levels. A defect that is positive at mid-gap acts as a donor, and one that is negative as an acceptor, while a neutral one may still be a deep trap. There two charges are given where a level lies within 0.1 eV, and a neutral defect's spread carrier counts as given up. The screening length is 2π times the in-plane polarisability. One-electron levels are Kohn–Sham eigenvalues above that method's valence band, aligned by the far atoms with no charge correction. They're among the ten bands on either side of the last filled one, less those that spread over the cell. Without spin or spin–orbit coupling each holds two electrons. HSE06's solid reservoirs have r²SCAN+rVV10's cells, which are scaled to its own minimum unless they hold layers, chains or molecules. In a limit that is rich in one of the host's elements, the monolayer sets the other's, and no further compound is considered. A method in which the monolayer is unstable against its elements has no such limits. Heights count from the bent sheet, and nearest atoms are in Å from the defect's middle, with z along the normal. Moments are Hirshfeld's. A small v is a vacancy.", "notes": ["HSE06 suits metals poorly, so its formation energies that rest on metallic Pt are less sure, though the levels don't rest on that. In HSE06, r²SCAN+rVV10 and rev-vdW-DF2 that metal has a cohesion of about 4.9, 6.1 and 5.9 eV an atom.", "The functionals differ over magnetic metals, and HSE06 suits them least, so formation energies from metallic Cr are less sure, though the levels don't rest on that. In HSE06, r²SCAN+rVV10 and rev-vdW-DF2 that metal has 3.2, 2.4 and 0.7 μB, and a cohesion of 2.8, 3.7 and 4.3 eV an atom.", "Cr_Pt(+1) has opposed moments in HSE06, which favours them, so it may be a broken-symmetry stand-in for the true spin state. Its largest moment is 3.1 μB there, and 2.9 in r²SCAN+rVV10.", "Cr_Pt(+1) has its Cr 0.20 Å from the site in r²SCAN+rVV10, from which rev-vdW-DF2 starts, against HSE06's 0.01.", "Cr_Pt(+1) ended with other moments in rev-vdW-DF2 than it started with.", "Cr_Pt(+1) ended with other moments in r²SCAN+rVV10 with spin–orbit coupling than it started with.", "Cr_Pt(0) has another spin within 0.05 eV in HSE06, so its spin is undecided.", "Cr_Pt(0) has opposed moments in HSE06, which favours them, so it may be a broken-symmetry stand-in for the true spin state. Its largest moment is 3.1 μB there, and 3.0 in r²SCAN+rVV10.", "In HSE06 the level to the charge +2 lies well inside the valence band, and isn't listed.", "At the charge -2, HSE06 didn't hold a further electron at the defect."], "host_values": {"lattice_constants_Å": {"HSE06": [3.692], "r²SCAN+rVV10": [3.684], "rev-vdW-DF2": [3.719]}, "bonds_in_HSE06_Å": {"Pt–Se": [2.5]}, "band_gap_eV": {"HSE06": 1.98, "screened hybrid": 2.47, "r²SCAN+rVV10": 1.57, "rev-vdW-DF2": 1.3, "r²SCAN+rVV10 with spin–orbit coupling": 1.4, "G₀W₀ from r²SCAN, on HSE06's structure": 2.35}, "valence_band_from_the_vacuum_eV": {"HSE06": -6.13, "screened hybrid": -6.44, "r²SCAN+rVV10": -5.95, "rev-vdW-DF2": -5.86, "r²SCAN+rVV10 with spin–orbit coupling": -5.75}, "static_screening_length_in_r²SCAN+rVV10_Å": 45.9, "formation_energy_eV_per_formula_unit": {"HSE06": -1.55, "r²SCAN+rVV10": -1.06, "rev-vdW-DF2": -0.88}}, "formation_energy_when_neutral_eV": {"from bcc Cr and fcc Pt": {"HSE06": 0.14, "r²SCAN+rVV10": -0.16, "rev-vdW-DF2": 0.33, "r²SCAN+rVV10 in the large cell": -0.14}, "on the two limits": "They are lower bounds, since a guest's own compounds with the host's elements may form first, which can raise them by several eV.", "Pt-rich, with Cr from bcc Cr": {"HSE06": 0.14, "r²SCAN+rVV10": -0.16, "rev-vdW-DF2": 0.33}, "Se-rich, with Cr from bcc Cr": {"HSE06": -1.41, "r²SCAN+rVV10": -1.22, "rev-vdW-DF2": -0.55}}, "charge_with_the_Fermi_level_at_mid_gap": {"HSE06": "-1", "screened hybrid": "-1", "r²SCAN+rVV10": "-1", "rev-vdW-DF2": "0 or -1"}, "charges_stable_within_the_gap": {"HSE06": [0, -1], "screened hybrid": [1, 0, -1]}, "charge_transition_levels": [{"transition": "(+1/0)", "from_the_vacuum_eV": {"HSE06": -6.27, "screened hybrid": -6.25, "r²SCAN+rVV10": -6.15, "rev-vdW-DF2": -6.0, "r²SCAN+rVV10 with spin–orbit coupling": -6.07, "r²SCAN+rVV10 in the large cell": -6.14}, "above_the_valence_band_eV": {"HSE06": -0.14, "screened hybrid": 0.19, "r²SCAN+rVV10": -0.2, "rev-vdW-DF2": -0.14, "r²SCAN+rVV10 with spin–orbit coupling": -0.32, "r²SCAN+rVV10 in the large cell": -0.19}, "below_the_conduction_band_eV": {"HSE06": 2.11, "screened hybrid": 2.28, "r²SCAN+rVV10": 1.77, "rev-vdW-DF2": 1.44, "r²SCAN+rVV10 with spin–orbit coupling": 1.71, "r²SCAN+rVV10 in the large cell": 1.76}}, {"transition": "(0/-1)", "from_the_vacuum_eV": {"HSE06": -5.51, "screened hybrid": -5.46, "r²SCAN+rVV10": -5.36, "rev-vdW-DF2": -5.21, "r²SCAN+rVV10 with spin–orbit coupling": -5.25, "r²SCAN+rVV10 in the large cell": -5.37}, "above_the_valence_band_eV": {"HSE06": 0.62, "screened hybrid": 0.98, "r²SCAN+rVV10": 0.59, "rev-vdW-DF2": 0.65, "r²SCAN+rVV10 with spin–orbit coupling": 0.5, "r²SCAN+rVV10 in the large cell": 0.58}, "below_the_conduction_band_eV": {"HSE06": 1.35, "screened hybrid": 1.49, "r²SCAN+rVV10": 0.98, "rev-vdW-DF2": 0.65, "r²SCAN+rVV10 with spin–orbit coupling": 0.89, "r²SCAN+rVV10 in the large cell": 0.99}}], "agreement_of_the_methods": "HSE06, r²SCAN+rVV10 and rev-vdW-DF2 disagree on the sign of the formation energy from the elements, and span 0.49 eV, or 148% of the largest. HSE06, screened hybrid, r²SCAN+rVV10 and rev-vdW-DF2 agree on its charge at mid-gap, though a level lies close to there. From the vacuum, the 4 functionals' (+1/0) levels span 0.27 eV, or 14% of HSE06's gap. From the vacuum, the 4 functionals' (0/-1) levels span 0.30 eV, or 15% of HSE06's gap.", "states": [{"charge": 1, "method": "HSE06", "net_spin_μB": 1, "structure": "One Cr lies on a site of Pt, with 6 Se at 2.57 Å.", "largest_moments_μB": ["Cr 3.13", "Se -0.20", "Se -0.20", "Se -0.20", "Se -0.20", "Se -0.20", "Se -0.20"], "Bader_charges_e": ["Cr +1.21"], "one_electron_levels_in_the_gap_eV": {"HSE06": ["0.31 (×2): up, empty, 83% on Se, 14% on Pt"], "r²SCAN+rVV10 with spin–orbit coupling": ["0.07: empty", "0.15: empty"]}, "charge_correction_eV": 0.67, "nearest_atoms": ["Cr 0.00 0.00 0.00", "Se 1.87 1.08 -1.39", "Se 1.88 -1.08 1.39", "Se 0.01 -2.16 -1.38", "Se -1.87 -1.08 1.39", "Se 0.01 2.16 1.39", "Se -1.87 1.08 -1.39", "Pt -3.65 0.00 0.00", "Pt -1.82 3.16 0.00", "Pt -1.82 -3.17 0.00", "Pt 1.83 3.16 0.00", "Pt 3.66 0.00 0.00", "Pt 1.83 -3.17 0.00"], "next_states_found": [{"higher_by_eV": {"HSE06": 0.06}, "net_spin_μB": 3, "structure": "One Cr lies on a site of Pt, with 6 Se at 2.54 (×4) and 2.58 (×2) Å."}, {"higher_by_eV": {"HSE06": 0.07}, "net_spin_μB": 5, "structure": "One Cr lies on a site of Pt, with 6 Se at 2.56 Å."}]}, {"charge": 0, "method": "HSE06", "net_spin_μB": 2, "structure": "One Cr lies on a site of Pt, with 6 Se at 2.54 (×4) and 2.58 (×2) Å.", "largest_moments_μB": ["Cr 3.10", "Se -0.16", "Se -0.16", "Se -0.12", "Se -0.12", "Se -0.10", "Se -0.10"], "Bader_charges_e": ["Cr +1.24"], "one_electron_levels_in_the_gap_eV": {"HSE06": ["0.10: up, filled, 87% on Se, 11% on Pt", "0.42: up, empty, 82% on Se, 15% on Pt"], "r²SCAN+rVV10 with spin–orbit coupling": ["0.09: filled", "0.18: empty"]}, "nearest_atoms": ["Cr 0.00 0.00 0.00", "Se -0.03 -2.16 -1.34", "Se 0.03 2.16 1.34", "Se 1.85 1.11 -1.36", "Se -1.85 -1.11 1.36", "Se 1.87 -1.09 1.40", "Se -1.87 1.09 -1.40", "Pt -3.64 -0.01 -0.02", "Pt 3.64 0.01 0.02", "Pt -1.81 3.17 -0.03", "Pt 1.81 -3.18 0.03", "Pt 1.85 3.21 -0.01", "Pt -1.85 -3.21 0.01"], "next_states_found": [{"higher_by_eV": {"HSE06": 0.05}, "net_spin_μB": 4, "structure": "One Cr lies on a site of Pt, with 6 Se at 2.54 (×4) and 2.56 (×2) Å."}]}, {"charge": -1, "method": "HSE06", "net_spin_μB": 3, "structure": "One Cr lies on a site of Pt, with 6 Se at 2.55 Å.", "largest_moments_μB": ["Cr 3.07"], "Bader_charges_e": ["Cr +1.27"], "one_electron_levels_in_the_gap_eV": {"HSE06": ["0.01: up, filled, 91% on Se, 6% on Pt", "0.19 (×2): up, filled, 85% on Se, 12% on Pt", "0.16 (×2): down, filled, 86% on Se, 12% on Pt"], "r²SCAN+rVV10 with spin–orbit coupling": ["0.02 (×2): filled", "0.21 (×2): filled"]}, "charge_correction_eV": 0.77, "nearest_atoms": ["Cr 0.00 0.00 0.00", "Se 0.00 2.16 1.34", "Se 1.87 -1.08 1.34", "Se 0.00 -2.16 -1.34", "Se 1.87 1.08 -1.34", "Se -1.87 -1.08 1.34", "Se -1.87 1.08 -1.34", "Pt -1.84 3.19 0.00", "Pt 1.84 -3.19 0.00", "Pt 3.68 0.00 0.00", "Pt 1.84 3.19 0.00", "Pt -1.84 -3.19 0.00", "Pt -3.68 0.00 0.00"]}], "lowest_neutral_shapes_of_the_search": [{"method": "r²SCAN+rVV10, roughly, in the small cell", "above_the_lowest_eV": 0.0, "net_spin_μB": 2, "structure": "One Cr lies on a site of Pt, with 6 Se at 2.54 (×4) and 2.57 (×2) Å."}, {"method": "r²SCAN+rVV10, roughly, in the small cell", "above_the_lowest_eV": 1.73, "net_spin_μB": 0, "structure": "One Cr lies 0.05 Å along the normal and 0.47 Å sideways from a site of Pt, with 6 Se at 2.32, 2.40 (×2), 2.59 (×2) and 2.71 Å and 2 Pt at 3.21 Å."}], "run_times": ["r²SCAN+rVV10 single point in our DFT code (36 atoms): 16 s on 4 vCPUs (AMD EPYC).", "r²SCAN+rVV10 rough relaxations of the search, up to eight in turn, in our DFT code, 16 runs (36 atoms): 34 to 2,559 s each on 4 vCPUs (AMD EPYC, Intel Xeon).", "relaxations with a learned potential, and not DFT (36 atoms): 8 s on one shared H100.", "relaxations with the learned potential PET-MAD, and not DFT (36 atoms): 66 s on 16 vCPUs (Intel Xeon).", "r²SCAN+rVV10 single point in our DFT code, 5 runs (75 atoms): 33 to 133 s each on 16 vCPUs (AMD EPYC, Intel Xeon).", "r²SCAN+rVV10 relaxation in our DFT code, 12 runs (75 atoms): 90 to 1,163 s each on 16 vCPUs (AMD EPYC, Intel Xeon).", "HSE06 single point in our DFT code (75 atoms): 15 s on one H200.", "HSE06 relaxation in our DFT code, 15 runs (75 atoms): 14 to 59 s each on one H100.", "HSE06 search for a lower electronic state in our DFT code, 3 runs (75 atoms): 32 to 40 s each on one H100.", "r²SCAN+rVV10 search for a lower electronic state in our DFT code, 3 runs (75 atoms): 360 to 700 s each on 16 vCPUs (Intel Xeon).", "screened hybrid single point in our DFT code (75 atoms): 23 s on one H200.", "screened hybrid single point with a search for a lower electronic state in our DFT code, 3 runs (75 atoms): 82 to 90 s each on one H100.", "rev-vdW-DF2 single point in our DFT code (75 atoms): 21 s on 16 vCPUs (AMD EPYC).", "rev-vdW-DF2 relaxation with a search for a lower electronic state in our DFT code, 3 runs (75 atoms): 147 to 317 s each on 16 vCPUs (AMD EPYC, Intel Xeon).", "r²SCAN+rVV10 spin–orbit single point in our DFT code (75 atoms): 12 s on one H100.", "r²SCAN+rVV10 spin–orbit single point with a search for a lower electronic state in our DFT code, 3 runs (75 atoms): 35 to 42 s each on one H100.", "r²SCAN+rVV10 single point in our DFT code (192 atoms): 16 s on one H200.", "r²SCAN+rVV10 relaxation in our DFT code, 3 runs (192 atoms): 34 to 46 s each on one H100."]}